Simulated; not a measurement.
{"formula": "YbCuSi", "space_group": "P6_3/mmc", "property": "electric field gradients and quadrupole couplings", "method": {"name": "r²SCAN", "program": "dft", "known_error": "In our tests on 74 crystals, none a known magnet or with a U, 83 quadrupole couplings lay typically 10% from the measured ones, but small ones can be far off, and in four salts with nearly degenerate d orbitals Fe's Mössbauer splittings were mostly 1.6 to 3 times too large."}, "notes": ["The gradients are for atoms at rest. Vzz is the tensor's principal value of largest size. A coupling is the size of eQVzz/h, for the isotope's tabulated quadrupole moment Q (Stone, IAEA, INDC(NDS)-0833, 2021).", "Spin–orbit coupling is left out, which can move the gradients at and beside Yb. In our tests it moved some heavy elements' by next to nothing, and Bi's in Bi₂Se₃ by over half.", "The remaining notes are on the crystal's structure and ground state.", "r²SCAN binds trivalent Yb too weakly, by about 0.6 eV for each Yb atom beyond its usual error, and divalent YbCl₂ by 0.4, in our tests against measurement. It also puts Yb's filled 4f levels too high, which narrows the gap of a compound of divalent Yb or closes it."], "caution": "Some of these results are doubtful; see the notes after them.", "values": {"sites": {"Yb": {"Vzz_1e21_V_per_m2": null}, "Cu": {"Vzz_1e21_V_per_m2": 5.42, "asymmetry": 0.0, "Vzz_axis": "along c", "isotope": "63Cu", "quadrupole_coupling_size_MHz": 28.8, "highest_NQR_line_MHz": 14.4}, "Si": {"Vzz_1e21_V_per_m2": 0.21, "asymmetry": 0.0}}}, "structure": {"cell": {"a": 4.059, "c": 7.824}, "sites": [["Yb", "2a", 0, 0, 0], ["Cu", "2c", "1/3", "2/3", 0.25], ["Si", "2d", "1/3", "2/3", 0.75]], "relaxed_in": "r²SCAN", "starting_structure": "a measured one from the Crystallography Open Database"}, "ground_state": {"method": "r²SCAN", "program": "dft", "energy_above_hull_meV_per_atom": 0, "magnetic_order": "antiferromagnetic", "kind_of_order_is_decided_in_this_method": false}, "notes_on_the_results": {"notes": ["In 10²¹ V/m², Vzz comes out as −2.34 (asymmetry 0.00) at Yb. That isn't given as a value, since the f shell may be partly filled, and this calculation can't be relied on for which of its orbitals are filled.", "By Löwdin's projections, Cu's d orbitals hold 9.68 electrons, and dxy + dx²−y² − (dxz + dyz)/2 − dz² is −0.09, with z along the axis of Vzz. These counts move charge from anions to cations, so they compare only between sites with like neighbours, and to about 0.03 electron. A positive imbalance makes Vzz more positive, but uneven p orbitals, which aren't counted, often outweigh it.", "At Si, a coarser mesh of k-points may change the gradient by up to a quarter, or by 0.04 × 10²¹ V/m² where it is small.", "The gradients are those of the magnetic state, whose order, uneven filling of the orbitals or slight distortion can give a site a gradient or an asymmetry that the structure's symmetry forbids. Where it makes a site's atoms differ, the largest is given. Vzz runs from +0.18 to +0.21 at Si. An NQR line leaves out the hyperfine field of that order, which would split it.", "The remaining notes are on the crystal's structure and ground state.", "Its volume ends 6% larger and its cell's c ends 9% longer than in the measured structure from which it began, which is beyond the usual error.", "Learned potentials relaxed some other structures of this formula and put them higher, and DFT didn't calculate them, so one may still be lower.", "The magnetic order is undecided, since the lowest states are too close to rank with confidence. DFT often gives a metal weak moments that the real one lacks, so this one's may not be real.", "Spin–orbit coupling takes the ground state's density of states at the Fermi level from 1.56 to 2.17 per eV per atom. So large a change may come from a sharp peak, and is then unreliable.", "Spin–orbit coupling takes the ground state's largest spin moment from 0.41 to 0.26 μB."]}, "run_times": {"this_property": ["r²SCAN single point with electric field gradients, 2 runs (12 atoms, spin-polarised): 63 s (576 k-points) and 70 s (1,024 k-points) on 16 vCPUs (AMD EPYC).", "r²SCAN single point (12 atoms, 576 k-points, spin-polarised): 62 s on 16 vCPUs (AMD EPYC).", "Together these used 52 vCPU-minutes."]}}